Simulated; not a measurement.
{"formula": "RuPt2Al3", "space_group": "P4/mmm", "property": "optical response and colour of a metal", "method": {"name": "r²SCAN", "program": "dft", "known_error": "In our tests on 21 metals, its reflectance near 633 nm missed the measured one by 4 percentage points in the median, but by 19 to 28 in copper, TiN and AuAl₂, and in an earlier test by 38 in VN."}, "notes": ["The spectrum is that of independent particles, without local fields or spin–orbit coupling. The free electrons' damping isn't calculated, but taken as 0.1 eV. The transitions between bands are smeared by 0.1 eV, and their lifetimes, which would smooth peaks and dips, are left out.", "A reflectance is a flat surface's at normal incidence, and the colour is that of its mirror reflection in daylight. They and ε are means over polarisations. The film is free-standing and has that mean ε, and the sunlight is AM1.5G. The sphere is far smaller than the wavelength, and a value for a range is a mean over photon energy.", "The lowest plasmon is taken as the first energy at which ε₁ rises through zero with an ε₂ under 2, or under 5 if that zero is sharp. The strongest peak of energy loss can lie far higher. Over 8 eV ε₁ often grazes zero, so the plasmon can be many eV wide, and another zero could have counted. Its energy hasn't been tested against measurement."], "structure": {"cell": {"a": 3.096, "c": 8.714}, "sites": [["Ru", "1a", 0, 0, 0], ["Pt", "2g", 0, 0, 0.3352], ["Al", "1d", 0.5, 0.5, 0.5], ["Al", "2h", 0.5, 0.5, 0.1565]], "relaxed_in": "r²SCAN", "starting_structure": "a calculated one from the Alexandria database"}, "values": {"unscreened_plasma_energy_of_free_electrons_eV": 5.89, "least_unscreened_plasma_energy_over_polarisations_eV": 4.0, "polarisation_of_plasmon_and_onset": "across c", "lowest_plasmon_eV": 20.69, "interband_onset_eV": null, "reflectance_percent": {"450 nm": 43, "550 nm": 58, "633 nm": 57, "650 nm": 58}, "permittivity_at_633_nm": {"ε1": -5.8, "ε2": 16}, "interband_ε2": {"0.5 eV": 48, "0.75 eV": 21, "1 eV": 19, "1.25 eV": 22, "1.5 eV": 17, "2 eV": 15, "3 eV": 8.0, "5 eV": 6.6}, "plasmonic_quality_−ε1/ε2_at_633_nm": 0.37, "colour_CIELAB": {"L*": 80, "a*": -4, "b*": 13, "C*": 13}, "sunlight_absorbed_by_an_opaque_piece_percent": 40, "daylight_through_a_10_nm_film_percent": 34, "width_of_hyperbolic_range_eV": 0.0, "absorption_of_a_small_sphere_in_water_um2_per_um3": {"400 to 700 nm": 23, "700 to 1350 nm": 6.0}, "mean_interband_ε2_from_800_to_2500_nm": 23}, "ground_state": {"method": "r²SCAN", "program": "dft", "energy_above_hull_meV_per_atom": 59, "magnetic_order": "none"}, "notes_on_the_results": {"notes": ["The free electrons' plasma energy is 5.89 eV (6.6 across c and 4.0 along c). The plasmon is given for light polarised across c, where the crystal conducts best. That polarisation's ε₁ first rises through zero at 3.09 eV, but with an ε₂ of 6.9 that is too damped to count as a plasmon. The lowest zero that is sharp, or has little loss, is the plasmon at 20.69 eV.", "Up to 8 eV, the mean ε₂ of the transitions between bands has a local peak of 25 at 1.2 eV. For light polarised across c, the ε₂ of the transitions between bands is already over 1 at 0.3 eV, the lowest energy that is looked at, so no onset is given. A clear window, in which it stays under 1 just above the plasmon, is looked for only where the plasmon lies under 5 eV.", "At 633 nm, by axis, ε is −9.8 + 17i across c and 2.2 + 13i along c. Depending on the polarisation, it reflects 65% across c and 43% along c, a contrast of 22 points.", "Between 0.5 and 5 eV, a small sphere of it in water absorbs with its most prominent peak at 2.87 eV, where its cross-section for each volume is 34 μm² per μm³ and ε is −1.9 + 6.7i for the polarisation that absorbs most. By 5 eV that cross-section has risen further, to 58. The sphere's plasmon needs ε₁ near −3.5 and a small ε₂.", "From 1.29 eV to 3.08 eV, ε₁ is negative for one polarisation and positive for another, and that is the widest of several such stretches. But to count as hyperbolic it has to be larger in size than ε₂ in both, and no such range is 0.05 eV wide. Within that stretch it comes nearest at 2.66 eV, where ε is −3.9 + 7.5i across c and 4.7 + 9.1i along c."]}, "run_times": {"this_property": ["r²SCAN single point with independent-particle optics (6 atoms, 726 k-points, 363-point k-mesh for the optics, 74 bands, k·p interpolation between the k-points): 43 s on 4 vCPUs (AMD EPYC)."]}}